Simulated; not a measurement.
{"material": "amorphous In₁₇Te₈₃", "family": "selector and phase-change alloys", "design": {"base": "Te", "second": "In", "second_percent": 17, "third": null, "third_percent": 0, "fourth": null, "fourth_percent": 0}, "nominal_atomic_percent": {"In": 17.0, "Te": 83.0}, "method": "One cell of this glass. A learned potential (a NEP) made a melt of about 100 atoms at 1400 K. The DFT code then cooled it on r²SCAN+rVV10's own forces, from 1200 to 300 K at 14 K/ps under 0.3 GPa, at Γ, with large-core PAW datasets, a cutoff of 300 eV, a smearing of 0.15 eV, steps of 12 fs and a loose convergence of the electrons. It then relaxed the atoms and the volume at 0 K, with its usual datasets. One cell's values scatter about the glass's. The load was chosen to bring six trial glasses near their measured densities when a learned potential cooled them. So fast a quench leaves more disorder than a real glass has, and the composition may really crystallise or unmix. The DFT code calculated the cells in r²SCAN+rVV10 at Γ, without spin. A cell counts as relaxed if no force is over 0.15 eV/Å. A learned potential proposes how the ions follow a strain or a field, and directions in which it slides are pinned. That can leave one cell's modulus a fifth too high. The moduli are Voigt's averages, an upper bound. Neighbours are counted within 0.4 Å of the sum of their covalent radii but not across four-membered rings, and their means are over the atoms. The mean bond length averages each kind of bond's median. The formation energy is from the elements' crystals, in the same build and at the same cutoff but on their own k-meshes, with no correction. The electrons' responses are plain r²SCAN's. ε∞ and the Born charges are by perturbation theory, on a shifted 2×2×2 mesh. The spectrum is the DFT code's, of independent electrons on a 2×2×2 mesh, with the empty bands raised by HSE06's shift. Tauc's line is fitted where α is 100,000 to 400,000 per cm. The index is at 1550 nm, from that spectrum alone. The index leaves out the defects' absorption, below the Tauc gap or under 0.25 eV in r²SCAN. From that cut up to the foot of the range of Tauc's fit, or to 0.2 eV above the cut if that is higher, ε₂ is capped by a curve of Tauc's form, (1 − cut/E)², which is scaled to meet the spectrum there, so that ε₂ falls to zero with no step. That shape is a choice. The cut, and the share of ε₂ that the cap keeps, are the whole glass's. A nearly gapless cell's index can be a fifth from the others'. In plain r²SCAN this cell's gap is 0.68 eV at Γ, but 0.38 eV on the spectrum's mesh, so a gap at Γ overstates its band gap.", "check_against_measurements": "None of these values has been checked against measurements.", "atoms_in_the_cell": {"In": 16, "Te": 81}, "density_g_per_cm3": 5.791, "youngs_modulus_gpa": null, "mean_coordination": 2.763, "mean_bond_length_angstrom": 2.864, "formation_energy_ev_per_atom": -0.067, "static_dielectric_constant": 39.073, "refractive_index": 4.52, "tauc_gap_ev": 0.66, "bulk_modulus_gpa": null, "shear_modulus_gpa": null, "electronic_dielectric_constant": 17.453, "hse06_gap_between_levels_at_gamma_ev": 0.96, "failures": [], "structure_relaxed_by_dft": {"cubic_cell_side_angstrom": 15.169, "positions_angstrom": {"In": [[1.888, 10.649, 13.379], [2.651, 13.396, 1.799], [14.745, 10.198, 3.751], [10.101, 11.196, 4.029], [12.703, 1.357, 13.956], [11.863, 0.051, 3.004], [14.697, 2.94, 2.442], [9.039, 14.167, 6.559], [3.348, 2.43, 3.772], [8.11, 2.666, 12.169], [2.47, 4.18, 10.476], [0.307, 7.408, 0.939], [4.1, 1.664, 13.046], [3.598, 7.131, 13.854], [6.314, 9.893, 12.035], [6.27, 5.954, 1.447]], "Te": [[5.147, 9.62, 9.52], [11.553, 8.316, 2.554], [0.583, 14.043, 3.692], [9.721, 6.491, 3.755], [5.923, 3.51, 3.149], [5.587, 6.225, 9.5], [6.084, 5.793, 13.713], [11.848, 7.778, 14.37], [1.933, 10.338, 2.224], [5.147, 12.276, 2.715], [14.93, 9.906, 14.973], [6.778, 15.134, 0.757], [14.205, 12.624, 11.572], [7.974, 8.223, 13.721], [3.211, 11.616, 9.652], [9.006, 9.608, 9.698], [2.484, 6.976, 11.271], [13.919, 13.828, 1.466], [9.99, 10.344, 14.382], [11.531, 14.65, 7.939], [3.42, 5.354, 7.907], [9.234, 6.989, 11.052], [12.578, 11.47, 9.523], [13.656, 5.363, 7.325], [7.582, 12.312, 12.765], [10.197, 11.738, 11.091], [8.98, 5.276, 1.364], [5.829, 14.326, 4.621], [9.25, 2.583, 5.553], [12.125, 3.057, 11.79], [2.184, 14.481, 6.591], [1.845, 3.256, 13.146], [11.909, 7.946, 11.614], [3.241, 11.041, 4.691], [4.502, 2.068, 10.195], [13.969, 5.688, 14.334], [9.423, 13.969, 3.751], [7.558, 10.141, 5.446], [0.739, 3.708, 6.678], [4.155, 14.038, 12.962], [6.627, 5.108, 5.315], [8.327, 7.592, 7.211], [6.748, 14.185, 10.851], [14.826, 6.689, 11.698], [0.677, 10.747, 6.305], [6.439, 2.416, 14.52], [1.744, 8.26, 7.063], [9.564, 5.345, 8.704], [4.406, 9.843, 14.222], [6.855, 3.652, 9.635], [9.132, 0.403, 10.878], [10.103, 4.396, 13.119], [14.691, 7.589, 8.594], [3.293, 1.844, 6.572], [13.394, 1.73, 4.651], [7.229, 1.099, 6.898], [1.406, 4.534, 3.824], [3.529, 0.986, 1.427], [15.102, 2.994, 9.529], [10.997, 7.945, 6.513], [14.17, 7.4, 3.506], [12.414, 4.349, 1.597], [12.59, 11.324, 2.336], [7.653, 11.92, 7.615], [4.64, 7.007, 5.024], [11.721, 10.723, 6.362], [0.565, 13.943, 9.209], [1.101, 0.893, 11.011], [12.254, 13.83, 13.251], [1.058, 10.269, 10.718], [15.135, 1.284, 0.239], [10.637, 1.565, 0.813], [1.721, 13.395, 14.159], [11.79, 4.221, 4.37], [9.278, 14.404, 14.99], [4.912, 13.206, 6.961], [11.076, 2.325, 7.593], [2.688, 5.991, 1.004], [13.083, 13.515, 5.926], [8.885, 9.79, 1.753], [5.863, 8.328, 2.917]]}}, "notes_on_the_results": {"why_null": "Values of youngs_modulus_gpa, bulk_modulus_gpa and shear_modulus_gpa that aren't known to be sound are left out."}, "run_times": ["melt and quench on a learned NEP in LAMMPS, and an anneal on PET-MAD-S 1.6, of which only 4 hot melts are used here, 6 runs (97 to 104 atoms): 1,021 to 1,131 s each on 4 vCPUs (AMD EPYC).", "r²SCAN+rVV10 dynamics in the DFT code, for one of a quench's four stages, 16 runs (97 to 104 atoms): 161 to 216 s each on one H100.", "r²SCAN+rVV10 relaxation, 4 runs (97 to 104 atoms): 192 to 350 s each on 8 vCPUs (Intel Xeon).", "r²SCAN optical spectrum and HSE06 levels in the DFT code, 4 runs (97 to 104 atoms): 143 to 471 s each on 16 vCPUs (AMD EPYC, Intel Xeon).", "r²SCAN+rVV10 elastic constants in the DFT code, with the ions' moves proposed by the learned potential PET-MAD-S 1.6, 4 runs (97 to 104 atoms): 187 to 363 s each on 16 vCPUs (AMD EPYC, Intel Xeon).", "r²SCAN response to a field in the DFT code, 3 runs (97 to 104 atoms): 24 to 33 s each on one H100.", "r²SCAN+rVV10 force constants in the DFT code, along moves proposed by the learned potential PET-MAD-S 1.6, 3 runs (97 to 104 atoms): 107 to 211 s each on 16 vCPUs (AMD EPYC)."]}